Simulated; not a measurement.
{"formula": "MnAuSn", "space_group": "F-43m", "property": "Raman spectrum", "method": {"name": "harmonic modes at Γ, from force constants by displacements in r²SCAN", "program": "The DFT code, with our own scripts for the modes and their symmetries", "known_error": "In our tests on 8 metals, half of 23 measured Raman lines were met within 2.1%, but three were 13 to 15% off."}, "notes": ["The lines' areas aren't calculated.", "Scattering by magnons is left out.", "The k-points can move a metal's low modes far: in our tests a denser mesh raised one by half in one metal, and made a large imaginary one real in another.", "The values leave out spin–orbit coupling.", "The remaining notes are on the crystal's structure and ground state.", "r²SCAN can give a metal moments that are too large, or that the real one lacks, and can choose the wrong order.", "r²SCAN's large moments on Mn made several metals' volumes over 5% too large in our tests."], "caution": "Some of these results are doubtful; see the notes after them.", "values": {"lines_allowed_by_symmetry": 2, "strongest_line_cm-1": null, "strongest_line_percent_of_area": null, "strongest_line_efficiency_1e-9_per_cm_per_sr": null, "total_efficiency_1e-9_per_cm_per_sr": null, "lines": [{"frequency_cm-1": 147, "symmetry": "T2", "kinetic_energy_and_motion": "Sn 62%, Mn 26%"}, {"frequency_cm-1": 158, "symmetry": "T2", "kinetic_energy_and_motion": "Mn 59%, Au 35%"}], "optical_modes_by_where_symmetry_allows_them": {"Raman and infrared": "2T2"}}, "structure": {"cell": {"a": 6.344}, "sites": [["Mn", "4a", 0, 0, 0], ["Au", "4c", 0.25, 0.25, 0.25], ["Sn", "4b", 0.5, 0.5, 0.5]], "relaxed_in": "r²SCAN", "starting_structure": "a calculated one from the Materials Project"}, "ground_state": {"method": "r²SCAN", "program": "dft", "energy_above_hull_meV_per_atom": 0, "magnetic_order": "ferromagnetic"}, "notes_on_the_results": {"notes": ["In r²SCAN the crystal has no gap, so any laser would be in resonance.", "A separate calculation of its harmonic spectrum, by frozen waves, found no imaginary mode at its own wavevectors."]}, "run_times": {"this_property": ["r²SCAN finite-difference Γ-point phonons with their ground state (3 atoms, 15×15×15 k-mesh, spin-polarised): 56 s on 16 vCPUs (AMD EPYC)."]}}